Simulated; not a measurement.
{"formula": "Eu2Ge", "space_group": "Pnma", "property": "surface energy and work function", "of": {"face": "(1 0 1)", "termination": "Ge, with Eu at 0.09 Å beneath it as cut"}, "method": {"name": "r²SCAN on a slab", "program": "dft", "known_error": "In our r²SCAN tests on four faces of Fe and Ni, work functions were 0.25 to 1.0 eV too low, and Fe's mean surface energy matched measurement; other magnets' are untested."}, "notes": ["The slab was started in the crystal's magnetic order, and no other was tried at the face.", "The surface stress is rough: in our test on one face of a metal, it went from 0.8 to 1.9 N/m with the mesh and the thickness.", "The moments are sizes, for each element's outermost atoms, however deep those lie. Each is within a sphere whose radius is about 0.4 of its atom's shortest bond, so a change in that bond at the face changes the value by that alone.", "The cut breaks 13.3 Eu–Eu (3.63 to 4.07 Å) and 13.3 Eu–Ge (3.06 to 3.30 Å) bonds per nm², for the two new faces together.", "The slab is bare and stoichiometric. A learned potential (PET-OMat) chose its cut and starting positions, from which r²SCAN relaxed it, with its middle held. A reconstruction may have been missed, and no other thickness was tried.", "The remaining notes are on the crystal's structure and ground state.", "r²SCAN puts Eu's filled 4f levels too high, which narrows the gap of a compound of divalent Eu or closes it, and its volume can be 5% too small.", "r²SCAN can choose the wrong magnetic order in a metal."], "values": {"surface_energy_J_per_m2": 0.81, "work_function_eV": 2.91, "tensile_surface_stress_averaged_over_directions_N_per_m": 0.4, "outer_atoms_move_out_from_slab_middle_A": {"Ge": -0.23}, "moment_within_spheres_of_topmost_atoms_μB": {"Eu": 6.96}, "their_moment_within_spheres_in_the_crystal_μB": {"Eu": 6.89}}, "structure": {"cell": {"a": 7.693, "b": 4.928, "c": 9.433}, "sites": [["Eu", "4c", 0.0249, 0.25, 0.1787], ["Eu", "4c", 0.1522, 0.25, 0.5765], ["Ge", "4c", 0.2467, 0.25, 0.8922]], "relaxed_in": "r²SCAN", "starting_structure": "a measured one from the Crystallography Open Database", "slab": {"atoms": 24, "thickness_A": 11.9, "surface_cell": {"a": 4.93, "b": 12.17, "gamma": 90.0}}}, "ground_state": {"method": "r²SCAN", "program": "dft", "energy_above_hull_meV_per_atom": 0, "magnetic_order": "ferromagnetic"}, "run_times": {"this_property": ["The learned potential PET-OMat, first guess at the structure, which DFT may not use (12 atoms): 13 s on 4 vCPUs (AMD EPYC).", "The learned potential PET-OMat, screening and relaxations of candidate slabs, 3 runs (at most 96 atoms): from 35 s (1 face) to 3.7 min (13 faces) on 16 vCPUs, summing to 5.0 min.", "r²SCAN relaxation in a fixed cell, 4 runs (24 atoms, spin-polarised, cell with vacuum): from 2.1 min (24 k-points, 5 steps) to 3.2 min (32 k-points, 5 steps) on 16 vCPUs (Intel Xeon), summing to 11 min.", "r²SCAN single point, 7 runs (spin-polarised): from 75 s (12 atoms, 616 k-points) to 6.0 min (24 atoms, 88 k-points, cell with vacuum) on 16 vCPUs (Intel Xeon), summing to 20 min.", "Together these used 9.6 vCPU-hours.", "These runs were for 4 cuts of its faces together."]}}